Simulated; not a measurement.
{"material": "amorphous La₇₃Y₁₈Al₉ oxide", "nominal_atomic_percent": {"Al": 3.6, "La": 29.2, "O": 60.0, "Y": 7.2}, "how_its_cells_were_made": "The learned potential PET-MAD-S 1.6 cooled 6 melts of about 100 atoms (starting temperature 3500 to 4100 K) at 77 to 90 K/ps, with its pressure corrected to DFT's, to 45% of their starting temperature, and then to 300 K in a few ps. VASP, in r²SCAN+rVV10 without spin, then relaxed each glass's atoms and volume at 0 K. Springs kept the hot anions from pairing. So fast a quench leaves more disorder than a real glass has, and the composition may really crystallise or unmix.", "cells": 6, "density": {"method": "The volume that VASP's r²SCAN+rVV10 gave after the learned potential's quench.", "known_error": "It was 4% from the measured density (root mean square) in 45 oxide glasses and dense films.", "g_per_cm3": 5.88}, "thermal_conductivity": {"method": "Calculated by the harmonic theory of Allen and Feldman, in r²SCAN+rVV10 without spin, by our plane-wave PAW DFT code. That relaxed each cell's atoms again at its volume, to 0.003 eV/Å, and found its force constants by perturbation theory, at 500 eV and Γ. They were interpolated to 4×4×4 wavevectors, with the long-ranged forces of the Born charges. A mode's diffusivity sums its couplings to the others by the heat flux, and we gave that sum's delta function a Gaussian's standard deviation of 0.82 to 0.85 meV, which is four spacings of the lower half of the modes. The modes have Bose–Einstein statistics, and the structure is frozen at every temperature. Anharmonicity, the long free paths of sound waves, any electrons' heat and a film's interfaces are left out.", "known_error": "It usually reads low, and it failed its check on films. For about 55 bulk oxide glasses at room temperature, it gave a median 0.8 of the measured value, and 0.65 to 1.1 for eight in ten. About a quarter of those were measured as diffusivities, which we multiplied by our own heat capacities. For 19 oxide and nitride films the median was 0.8 too, but that range was 0.5 to 1.6, and it predicted the changes between one laboratory's films no better than assuming none. In–Zn and In–Ga–Zn oxides read 0.45 to 0.75, and no oxide of Hf or Zr could be checked. Other temperatures are nearly unchecked, and the cold values can be much lower still, as Si₃N₄'s was at 100 K.", "numerical_tests": "In tests on three to fourteen oxide cells each, other k-points, a higher cutoff or HSE06 moved the value at 300 K by under 2%. Twice the atoms moved Al₂O₃'s by 2%, and SiO₂'s by −1 ± 8%. VASP's force constants, with our own sum, agreed within 3% in two cells.", "cautions": ["Some of these results are doubtful; see the notes after them."], "at_300_k_w_per_m_k": 0.742, "its_standard_error_over_the_cells": 0.01, "by_cell_at_300_k_w_per_m_k": {"1": 0.735, "2": 0.716, "3": 0.749, "4": 0.729, "5": 0.798, "6": 0.726}, "thermal_diffusivity_at_300_k_mm2_per_s": 0.348, "by_temperature_w_per_m_k": {"100 K": 0.437, "150 K": 0.571, "200 K": 0.654, "250 K": 0.707, "300 K": 0.742, "400 K": 0.782, "500 K": 0.802, "600 K": 0.814}, "notes_on_the_results": {"cautions": ["In cells 2, 3, 4 and 5, some interpolated modes away from Γ are imaginary, and are left out."]}}, "minimum_thermal_conductivity": {"method": "Cahill and Pohl's formula, for comparison, with the speeds of sound from Voigt's averages of VASP's r²SCAN+rVV10 elastic constants. For those a learned potential proposed how the ions follow a strain.", "known_error": "For about 75 oxides and nitrides, the value at 300 K was a median 1.0 times the measured one, and 0.7 to 1.6 for eight in ten. Such cells' Young's moduli average about a fifth under the measured ones, so the speeds are probably a tenth low.", "longitudinal_and_transverse_speeds_km_per_s": [4.62, 2.28], "at_300_k_w_per_m_k": 0.74, "at_high_temperature_w_per_m_k": 0.8}, "thermodynamics": {"method": "Our harmonic sums over the same r²SCAN+rVV10 modes of our DFT code, at constant volume.", "known_error": "They weren't checked against measurements. They leave out anharmonicity, expansion, the glass transition and the configurational entropy.", "heat_capacity_j_per_g_k": {"100 K": 0.182, "150 K": 0.257, "200 K": 0.307, "250 K": 0.34, "300 K": 0.363, "400 K": 0.39, "500 K": 0.404, "600 K": 0.413}, "vibrational_entropy_at_300_k_j_per_k_and_mole_of_atoms": 25.3, "zero_point_energy_mev_per_atom": 52.5}, "vibrations": {"method": "Our sums over the same harmonic r²SCAN+rVV10 modes and Allen–Feldman diffusivities of our DFT code, with the cells pooled. A participation ratio is 1 where all atoms share a mode's energy equally.", "known_error": "They weren't checked against measurements. In four cells of various glasses, VASP's wavenumbers agreed within about 5 cm⁻¹ (root mean square). So small a cell describes the lowest band poorly, and overstates a localised mode's participation ratio.", "columns": ["per cent of the modes", "their mean diffusivity in mm²/s", "per cent of the conductivity at 300 K", "their mean participation ratio at Γ", "per cent of the infrared intensity at Γ, by the Born charges of every cell"], "by_wavenumber_per_cm": {"0 to 50": [3.3, 0.749, 8.6, 0.19, 0.4], "50 to 100": [11.1, 0.502, 19.0, 0.26, 1.6], "100 to 150": [12.4, 0.416, 17.2, 0.32, 4.8], "150 to 200": [11.4, 0.324, 11.9, 0.4, 10.9], "200 to 250": [10.7, 0.267, 9.0, 0.41, 20.4], "250 to 300": [10.8, 0.289, 9.3, 0.38, 21.8], "300 to 350": [9.7, 0.302, 8.3, 0.35, 15.4], "350 to 400": [7.7, 0.281, 5.7, 0.33, 7.7], "400 to 450": [5.5, 0.265, 3.6, 0.31, 4.2], "450 to 500": [4.2, 0.296, 2.8, 0.33, 2.1], "500 to 550": [5.1, 0.289, 3.1, 0.28, 2.2], "550 to 600": [2.5, 0.202, 1.0, 0.17, 1.1], "600 to 650": [0.8, 0.08, 0.1, 0.06, 0.8], "650 to 700": [1.5, 0.076, 0.2, 0.05, 2.0], "700 to 750": [1.7, 0.071, 0.2, 0.05, 2.3], "750 to 800": [1.1, 0.047, 0.1, 0.04, 1.6], "800 to 850": [0.3, 0.039, 0.0, 0.04, 0.6], "850 to 900": [0.1, 0.013, 0.0, 0.03, 0.1]}}, "dielectric_response": {"method": "Perturbation theory in r²SCAN+rVV10 by our DFT code, on a shifted 2×2×2 mesh, with the ions' part from the harmonic modes at Γ. One soft mode can dominate that part in a cell, so these are medians over every cell.", "known_error": "These weren't themselves checked against measurements. In 356 oxide cells both constants were a median 2% above those of a method in VASP, whose static constant erred by about 25% against measured oxides. That one was 1.6 to 1.8 times too high for five of nine films with much La or Zr, and only 0.4 to 0.6 of the four highest measured constants, those of Nb₂O₅, SrTa₂O₆, LaLuO₃ and a bismuth borate.", "electronic_dielectric_constant": 4.16, "static_dielectric_constant": 24.6, "mean_born_charges_e": {"Al": 2.6, "La": 4.04, "O": -2.56, "Y": 3.71}}, "run_times": ["r²SCAN+rVV10 relaxation, perturbation theory with a field and Allen–Feldman sums in our DFT code, 6 runs (100 atoms): 592 to 773 s each on 16 vCPUs (AMD EPYC)."]}